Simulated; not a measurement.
{"formula": "MnV2O6", "space_group": "C2/c", "property": "phonon spectrum", "method": {"name": "harmonic phonons by finite displacements in r²SCAN+U", "program": "The DFT code for the forces and phonopy 4.13 for the interpolation, with our own scripts for the force constants and sums", "known_error": "In our tests of r²SCAN on magnetic insulators, mostly with a U, the highest optical frequency at Γ, without any longitudinal shift, was typically 1% from the measured one and at worst 35% (17 crystals), and the entropy, which lacks the spins' part, up to 22% too low (4)."}, "notes": ["The force constants are from frozen waves at 6 distinct wavevectors, on a superlattice that is at least 11 Å across.", "The LO–TO splitting is from Born charges and ε∞ found by perturbation theory with PBEsol+U, on the crystal as relaxed in PBEsol+U, with a U of 3.9 eV on Mn and 2.4 eV on V, so the longitudinal modes and the highest frequency are less sure than the rest.", "The optical frequencies at Γ are without the shift of the longitudinal modes.", "The sums over the modes are given whether or not the crystal survives to each temperature, and leave out anharmonicity, thermal expansion and the spins' part.", "An instability between the calculated wavevectors could be missed, as could a weak one to a uniform strain.", "The Debye temperature is that of a Debye spectrum with the same mean frequency, and can lie far from the usual one, which rests on the sound waves.", "The dispersion's lines are in the reciprocal axes of the conventional cell, and run from Γ up to the wave that doubles the primitive cell. A point with * is interpolated, which is least sure for the lowest branches, and can make a real mode imaginary. At ζ = 0 the longitudinal modes have their shift for that direction.", "Wavevectors q are in the reciprocal axes of the conventional cell.", "The remaining notes are on the crystal's structure and ground state.", "In our tests on oxides of divalent Mn or Ni, the gap in r²SCAN with a U was mostly too narrow, by up to 1.8 eV.", "r²SCAN+U can choose the wrong magnetic order, or give one to a crystal that really has none."], "values": {"has_imaginary_modes": false, "highest_frequency_cm-1": 1004, "optical_frequencies_at_gamma_cm-1": [70, 82, 85, 106, 111, 123, 131, 144, 153, 163, 168, 180, 198, 209, 213, 226, 239, 243, 260, 266, 268, 273, 283, 286, 294, 305, 329, 334, 346, 360, 361, 362, 372, 373, 388, 490, 533, 589, 592, 666, 673, 780, 808, 822, 860, 891, 899, 927, 929, 931, 949], "highest_longitudinal_frequency_at_gamma_cm-1": 1004, "frequencies_at_zone_boundary_cm-1": {"q = (1, 0, 0)": [31, 48, 82, 83, 84, 100, 109, 134, 136, 140, 165, 172, 180, 182, 186, 192, 198, 208, 212, 213, 241, 250, 257, 265, 266, 278, 293, 297, 307, 317, 324, 353, 360, 365, 377, 378, 382, 388, 511, 533, 585, 596, 667, 673, 790, 809, 816, 857, 901, 915, 921, 926, 937, 996], "q = (1/2, 1/2, 1/2)": [35, 69, 72, 92, 94, 114, 118, 122, 147, 154, 155, 162, 184, 191, 200, 201, 206, 210, 226, 227, 228, 240, 252, 260, 270, 284, 290, 293, 303, 305, 333, 343, 350, 361, 366, 377, 386, 388, 530, 530, 559, 560, 756, 769, 796, 803, 848, 875, 885, 894, 937, 939, 953, 961], "q = (1/2, 1/2, 0)": [50, 58, 61, 68, 71, 99, 102, 106, 127, 141, 145, 157, 170, 180, 199, 208, 209, 212, 230, 231, 242, 242, 247, 260, 273, 277, 290, 297, 308, 314, 339, 340, 360, 365, 367, 380, 386, 389, 499, 529, 588, 593, 667, 673, 786, 809, 851, 863, 883, 916, 926, 928, 948, 985], "q = (1, 0, 1/2)": [64, 64, 92, 92, 108, 108, 143, 143, 156, 156, 163, 163, 179, 179, 205, 205, 208, 208, 222, 222, 228, 228, 234, 234, 264, 264, 305, 305, 311, 311, 331, 331, 364, 364, 375, 375, 385, 385, 528, 528, 561, 561, 768, 768, 788, 788, 850, 850, 894, 894, 929, 929, 966, 966], "q = (0, 0, 1/2)": [66, 66, 81, 81, 85, 85, 114, 114, 138, 138, 163, 163, 177, 177, 203, 203, 212, 212, 224, 224, 233, 233, 261, 261, 282, 282, 292, 292, 306, 306, 347, 347, 360, 360, 362, 362, 386, 386, 533, 533, 555, 555, 754, 754, 819, 819, 866, 866, 901, 901, 932, 932, 949, 949]}, "dispersion_cm-1": {"(ζ, 0, 0)": {"ζ = 0": [0, 0, 0, 70, 83, 85, 106, 111, 123, 131, 144, 153, 168, 168, 181, 198, 209, 218, 226, 239, 243, 260, 266, 268, 283, 286, 292, 305, 307, 332, 334, 346, 360, 361, 364, 372, 373, 388, 495, 533, 589, 592, 666, 673, 780, 808, 860, 891, 891, 899, 927, 929, 931, 974], "ζ = 1/2*": [39, 48, 64, 67, 78, 94, 110, 113, 116, 141, 146, 160, 164, 179, 186, 195, 211, 216, 225, 234, 236, 252, 255, 265, 276, 284, 294, 301, 304, 322, 329, 354, 357, 364, 373, 374, 380, 386, 505, 530, 587, 595, 667, 672, 784, 810, 840, 871, 897, 911, 923, 928, 934, 987], "ζ = 1": [31, 48, 82, 83, 84, 100, 109, 134, 136, 140, 165, 172, 180, 182, 186, 192, 198, 208, 212, 213, 241, 250, 257, 265, 266, 278, 293, 297, 307, 317, 324, 353, 360, 365, 377, 378, 382, 388, 511, 533, 585, 596, 667, 673, 790, 809, 816, 857, 901, 915, 921, 926, 937, 996]}, "(0, ζ, 0)": {"ζ = 0": [0, 0, 0, 70, 82, 85, 111, 114, 123, 131, 144, 153, 163, 168, 182, 198, 212, 213, 226, 239, 243, 260, 266, 273, 283, 286, 290, 294, 305, 329, 335, 346, 360, 361, 362, 372, 373, 400, 490, 533, 589, 592, 666, 673, 791, 808, 822, 860, 899, 916, 927, 931, 949, 1004], "ζ = 1/2*": [20, 58, 69, 70, 84, 96, 104, 127, 128, 132, 144, 157, 168, 171, 195, 200, 208, 217, 229, 233, 243, 247, 255, 269, 269, 274, 293, 295, 307, 318, 335, 338, 363, 365, 371, 379, 379, 392, 499, 533, 588, 593, 667, 673, 790, 808, 821, 879, 883, 916, 926, 933, 936, 1002], "ζ = 1": [31, 48, 82, 83, 84, 100, 109, 134, 136, 140, 165, 172, 180, 182, 186, 192, 198, 208, 212, 213, 241, 250, 257, 265, 266, 278, 293, 297, 307, 317, 324, 353, 360, 365, 377, 378, 382, 388, 511, 533, 585, 596, 667, 673, 790, 809, 816, 857, 901, 915, 921, 926, 937, 996]}, "(0, 0, ζ)": {"ζ = 0": [0, 0, 0, 70, 83, 85, 106, 111, 123, 131, 144, 155, 168, 168, 181, 198, 209, 215, 226, 239, 243, 260, 266, 268, 277, 283, 286, 294, 305, 334, 341, 346, 360, 361, 362, 372, 373, 388, 491, 533, 589, 592, 673, 780, 807, 808, 860, 891, 899, 920, 927, 929, 931, 953], "ζ = 1/4*": [26, 42, 69, 76, 91, 105, 111, 126, 130, 134, 141, 158, 162, 174, 188, 190, 204, 216, 225, 233, 245, 252, 264, 264, 277, 286, 286, 297, 305, 322, 349, 350, 352, 358, 360, 365, 381, 388, 502, 536, 569, 582, 711, 770, 808, 817, 860, 884, 899, 908, 930, 934, 940, 951], "ζ = 1/2": [66, 66, 81, 81, 85, 85, 114, 114, 138, 138, 163, 163, 177, 177, 203, 203, 212, 212, 224, 224, 233, 233, 261, 261, 282, 282, 292, 292, 306, 306, 347, 347, 360, 360, 362, 362, 386, 386, 533, 533, 555, 555, 754, 754, 819, 819, 866, 866, 901, 901, 932, 932, 949, 949]}}, "density_of_states": {"bin_width_cm-1": 100, "percent_of_modes": [10, 19, 23, 19, 1, 7, 1, 4, 8, 9, 0]}, "mean_frequency_cm-1": 391, "mean_frequency_by_element_cm-1": {"Mn": 187, "V": 402, "O": 421}, "debye_temperature_of_the_mean_frequency_K": 749, "widest_gap_cm-1": 90, "branch_groups": [{"branches": 38, "range_cm-1": [0, 400], "kinetic_energy_percent": {"O": 65, "V": 19, "Mn": 16}}, {"branches": 4, "range_cm-1": [490, 596], "kinetic_energy_percent": {"V": 50, "O": 49}}, {"branches": 12, "range_cm-1": [666, 1004], "kinetic_energy_percent": {"O": 77, "V": 23}}], "zero_point_energy_meV_per_atom": 72.6, "vibrational_free_energy_meV_per_atom": {"50 K": 72, "100 K": 70, "200 K": 60, "298 K": 43, "600 K": -46, "1000 K": -217}, "vibrational_entropy_J_per_K_mol_atoms": {"50 K": 1.7, "100 K": 5.6, "200 K": 13.8, "298 K": 20.4, "600 K": 34.9, "1000 K": 46.8}, "isochoric_heat_capacity_J_per_K_mol_atoms": {"50 K": 3.3, "100 K": 8.5, "200 K": 14.9, "298 K": 18.3, "600 K": 22.6, "1000 K": 24.0}, "isochoric_specific_heat_at_298_K_J_per_g_K": 0.652, "mean_on_site_force_constant_N_per_m": {"Mn": 134, "V": 747, "O": 243}, "rms_displacement_along_one_axis_at_298_K_Å": {"Mn": 0.102, "V": 0.105, "O": 0.133}, "rms_displacement_along_one_axis_at_0_K_Å": {"Mn": 0.046, "V": 0.043, "O": 0.066}, "rms_displacement_by_axis_at_298_K_Å": {"Mn": {"a": 0.089, "b": 0.118, "c": 0.099}, "V": {"a": 0.091, "b": 0.131, "c": 0.086}, "O": {"a": 0.119, "b": 0.157, "c": 0.122}}}, "measured": ["Measured on Mn(VO3)2 (C2/m): standard entropy 198.7 J/(mol K), or 22.08 J/(K·mol of atoms) (298 K).", "Measured on Mn(VO3)2 (C2/m): standard entropy 198.7 J/(mol K) (298 K)."], "structure": {"cell": {"a": 10.136, "b": 9.138, "c": 5.835, "beta": 110.81}, "sites": [["Mn", "4e", 0, 0.0896, 0.25], ["V", "8f", 0.2016, 0.4116, 0.244], ["O", "8f", 0.1206, 0.0765, 0.641], ["O", "8f", 0.1393, 0.4952, 0.9514], ["O", "8f", 0.1487, 0.24, 0.2211]], "relaxed_in": "r²SCAN+U (U = 1.7 eV on Mn and 1 eV on V)", "starting_structure": "a calculated one from the Materials Project"}, "ground_state": {"method": "r²SCAN+U", "program": "dft", "energy_above_hull_meV_per_atom": 0, "magnetic_order": "ferromagnetic"}, "notes_on_the_results": {"notes": ["The zone's boundary is listed only where a wave doubles the cell. The softest mode there has 55% of its kinetic energy on O and 44% on V. O moves furthest.", "The forces are those of its calculated ferromagnetic order at 0 K."]}, "run_times": {"this_property": ["r²SCAN+U single point, 125 runs (spin-polarised): from 15 s (18 atoms, 96 k-points) to 78 s (36 atoms, 48 k-points) on 16 vCPUs (AMD EPYC), summing to 1.8 h.", "PBEsol+U single point (18 atoms, 36 k-points, spin-polarised): 20 s on 4 vCPUs (AMD EPYC).", "PBEsol+U single point (18 atoms, 144 k-points, spin-polarised): 13 s on 16 vCPUs (AMD EPYC).", "PBEsol+U relaxation (18 atoms, 36 k-points, spin-polarised, 6 steps): 11 s on 16 vCPUs (AMD EPYC).", "PBEsol+U single point with band energies, 3 runs (18 atoms, 144 k-points, spin-polarised): from 17 s (bands at 51 k-points) to 21 s (bands at 89 k-points) on 16 vCPUs (AMD EPYC), summing to 57 s.", "PBEsol+U DFPT permittivity and Born charges with their ground state (18 atoms, 60 k-points, further k-points of its own for the field's response, spin-polarised): 44 s on 16 vCPUs (AMD EPYC).", "phonopy, phonon spectrum and thermal properties from given force constants (18 atoms): 5 s on 4 vCPUs (AMD EPYC).", "phonopy, phonon density of states from given force constants (18 atoms): 2 s on 4 vCPUs (AMD EPYC).", "phonopy, phonon dispersion from given force constants (18 atoms): 2 s on 4 vCPUs (AMD EPYC).", "Together these used 29 vCPU-hours."]}}